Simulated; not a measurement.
{"formula": "NaPbClF2", "space_group": "Cmcm", "property": "spin–orbit splittings at the band edges", "method": {"name": "r²SCAN with spin–orbit coupling", "program": "dft", "known_error": "In our tests on 11 semiconductors with no atom heavier than tellurium, r²SCAN's split-off energies were typically 5% under the measured ones (in Carrier and Wei, arXiv:cond-mat/0403409), while its gaps are usually too narrow, and its spin splittings have had only one test against measurement (Sakano et al., arXiv:1205.3005)."}, "notes": ["The bands, and so the gap, were made self-consistent with spin–orbit coupling, with no atom moved.", "The crystal has an inversion, which with time reversal keeps every level twofold, so no band's spins are split.", "Coordinates of k are in the reciprocal axes of the conventional cell.", "The remaining notes are on the crystal's structure and ground state.", "Without spin–orbit coupling, the gap in r²SCAN of a halide of Tl or Pb is typically about 10% too narrow.", "With spin–orbit coupling a gap in r²SCAN is usually too narrow, so it needn't be nearer the real one than the gap without."], "values": {"r²SCAN_gap_without_the_coupling_eV": 4.67, "r²SCAN_gap_with_the_coupling_eV": 4.19, "valence_top_at": "near k = (0.54, 0, 0)", "conduction_bottom_at": "zone-boundary point k = (0, 1, 0)", "valence_spin_splitting_meV": 0, "valence_spin_splitting_coefficient_α_eV_Å": 0, "conduction_spin_splitting_meV": 0, "conduction_spin_splitting_coefficient_α_eV_Å": 0}, "structure": {"cell": {"a": 5.637, "b": 12.105, "c": 5.553}, "sites": [["Na", "4c", 0, 0.0838, 0.25], ["Pb", "4c", 0, 0.3858, 0.25], ["Cl", "4c", 0, 0.7561, 0.25], ["F", "8e", 0.26, 0, 0]], "relaxed_in": "r²SCAN", "starting_structure": "a calculated one from the Open Quantum Materials Database"}, "ground_state": {"method": "r²SCAN", "program": "dft", "energy_above_hull_meV_per_atom": 25, "magnetic_order": "none"}, "notes_on_the_results": {"notes": ["Without the coupling, neither edge is a threefold level that lies clear of the other bands, so no split-off energy is given."]}, "run_times": {"this_property": ["r²SCAN+SOC single point with band energies (10 atoms, 48 k-points, with a search for the band edges over many further k-points): 13 s on 16 vCPUs (Intel Xeon)."]}}